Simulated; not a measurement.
{"material": "amorphous Ta₀.₅Y₀.₅O₁.₄₅N₀.₃₆ on 4H-SiC", "family": "amorphous insulators on GaN and silicon carbide", "design": {"channel": "4H-SiC", "host": "Ta", "guest": "Y", "share": 0.5, "nitrogen": 0.2}, "what": "one periodic stack of amorphous Ta₀.₅Y₀.₅O₁.₄₅N₀.₃₆ and 4H-SiC(0001), with two interfaces", "formula": "Ta16Y16C120H24N14O55Si120", "method": "Quenched from the melt with the learned potential PET-MAD, and partly relaxed in r²SCAN with the channel's inner planes held. The barriers use this stack's line-up, HSE06 edges for the channel, and dielectric-dependent PBE0 edges for the vibrating glass. The channel is two mirrored halves, whose backs are capped with hydrogen and face each other across a gap.", "check_against_measurements": {"summary": "Barriers for holes were compared with 18 photoemission values from three groups, mostly of simple oxides on GaN. A change of insulator within one group's values was 0.63 eV off, against 1.03 eV for predicting no change, but among the metal oxides alone it was hardly better than predicting no change. Barriers for electrons failed the same check (1.6 eV off, no better than no change), and oxynitrides, the interface's own dipole and the other properties are unchecked.", "properties": {"barrier for holes": {"bar": "missed, with an error in a change of 0.63 eV, where 0.5 was allowed and predicting no change gives 1.03", "least_change_taken_as_resolved": "0.65 eV"}}, "failed": {"barrier for electrons": "an error in a change of 1.63 eV, against a bar of 0.50 and 1.60 for predicting no change"}}, "known_limit": "Against 12 measured cases on GaN and SiC, ten of this method's conduction edges were within about 0.8 eV, as often high as low. MgO's was about 3 eV too low, and that of an oxide of Al and Ti 1.5 eV too high. So a change in the barrier for electrons between insulators was no better than predicting none.", "caveats": ["By our own rule, a cell is partly crystallised if its cations' strongest Bragg peak is over half a perfect crystal's. Glassy ones have 0.15 to 0.4 of it, and some lie between.", "The hybrid's gaps of these glasses can miss those of real films by about 2 eV either way. Silica's is 9.9 eV against a measured 8.9 (Afanas'ev and Stesmans, 2000), and MgO's barriers on GaN are 2.3 eV for holes and 0.1 for electrons, against a measured 1.2 and 2.8 (Supardan and colleagues, 2019)."], "quench_ps": 13.8, "partly_crystallised": false, "strongest_bragg_peak_of_the_cations": 0.329, "barriers_ev": {"electrons": 0.014, "holes": 1.503}, "r2scan_gap_at_one_k_point_ev": 2.032, "largest_force_left_ev_angstrom": 0.088, "structure_from_learned_potential": {"lattice_angstrom": [[9.228, 5.328, 0.0], [-9.228, 5.328, 0.0], [0.0, 0.0, 44.009]], "sites_fractional": [["Si", 0.0033, 0.508, 0.6251], ["Si", 0.1672, 0.835, 0.6241], ["Si", 0.9905, 0.9939, 0.6234], ["Si", 0.1649, 0.3322, 0.6152], ["Si", 0.3321, 0.6698, 0.6224], ["Si", 0.3316, 0.1664, 0.6237], ["Si", 0.5, 0.5, 0.6237], ["Si", 0.6611, 0.833, 0.6204], ["Si", 0.4998, 0.0023, 0.6233], ["Si", 0.6657, 0.3314, 0.6235], ["Si", 0.831, 0.6697, 0.6227], ["Si", 0.8294, 0.1591, 0.6243], ["C", 0.1658, 0.6678, 0.6082], ["C", 0.3331, 0.0019, 0.609], ["C", 0.1619, 0.1631, 0.6091], ["C", 0.3333, 0.4996, 0.6086], ["C", 0.4962, 0.8353, 0.6074], ["C", 0.4998, 0.3341, 0.6094], ["C", 0.6622, 0.6649, 0.6078], ["C", 0.8306, 0.9987, 0.6073], ["C", 0.6681, 0.1676, 0.6087], ["C", 0.8328, 0.5, 0.6096], ["C", 0.0, 0.8343, 0.6087], ["C", 0.9972, 0.3338, 0.6108], ["Si", 0.1662, 0.6675, 0.5658], ["Si", 0.3335, 0.0001, 0.5661], ["Si", 0.1657, 0.1651, 0.5651], ["Si", 0.3342, 0.5005, 0.5649], ["Si", 0.499, 0.8343, 0.5652], ["Si", 0.5008, 0.3338, 0.566], ["Si", 0.6659, 0.6658, 0.5654], ["Si", 0.8326, 0.9997, 0.5652], ["Si", 0.6667, 0.1665, 0.5659], ["Si", 0.8334, 0.5001, 0.5663], ["Si", 1.0, 0.8334, 0.5659], ["Si", 0.9986, 0.3336, 0.5656], ["C", 0.1667, 0.5, 0.5513], ["C", 0.3333, 0.8333, 0.5513], ["C", 0.1667, 1.0, 0.5513], ["C", 0.3333, 0.3333, 0.5513], ["C", 0.5, 0.6667, 0.5513], ["C", 0.5, 0.1667, 0.5513], ["C", 0.6667, 0.5, 0.5513], ["C", 0.8333, 0.8333, 0.5513], ["C", 0.6667, 1.0, 0.5513], ["C", 0.8333, 0.3333, 0.5513], ["C", 0.0, 0.6667, 0.5513], ["C", 0.0, 0.1667, 0.5513], ["Si", 0.1667, 0.5, 0.5083], ["Si", 0.3333, 0.8333, 0.5083], ["Si", 0.1667, 1.0, 0.5083], ["Si", 0.3333, 0.3333, 0.5083], ["Si", 0.5, 0.6667, 0.5083], ["Si", 0.5, 0.1667, 0.5083], ["Si", 0.6667, 0.5, 0.5083], ["Si", 0.8333, 0.8333, 0.5083], ["Si", 0.6667, 1.0, 0.5083], ["Si", 0.8333, 0.3333, 0.5083], ["Si", 0.0, 0.6667, 0.5083], ["Si", 0.0, 0.1667, 0.5083], ["C", 0.1667, 0.6667, 0.4939], ["C", 0.3333, 0.0, 0.4939], ["C", 0.1667, 0.1667, 0.4939], ["C", 0.3333, 0.5, 0.4939], ["C", 0.5, 0.8333, 0.4939], ["C", 0.5, 0.3333, 0.4939], ["C", 0.6667, 0.6667, 0.4939], ["C", 0.8333, 0.0, 0.4939], ["C", 0.6667, 0.1667, 0.4939], ["C", 0.8333, 0.5, 0.4939], ["C", 0.0, 0.8333, 0.4939], ["C", 0.0, 0.3333, 0.4939], ["Si", 0.1667, 0.6667, 0.451], ["Si", 0.3333, 0.0, 0.451], ["Si", 0.1667, 0.1667, 0.451], ["Si", 0.3333, 0.5, 0.451], ["Si", 0.5, 0.8333, 0.451], ["Si", 0.5, 0.3333, 0.451], ["Si", 0.6667, 0.6667, 0.451], ["Si", 0.8333, 0.0, 0.451], ["Si", 0.6667, 0.1667, 0.451], ["Si", 0.8333, 0.5, 0.451], ["Si", 0.0, 0.8333, 0.451], ["Si", 0.0, 0.3333, 0.451], ["C", 1.0, 0.5, 0.4369], ["C", 0.1667, 0.8333, 0.4369], ["C", 0.0, 0.0, 0.4369], ["C", 0.1667, 0.3333, 0.4369], ["C", 0.3333, 0.6667, 0.4369], ["C", 0.3333, 0.1667, 0.4369], ["C", 0.5, 0.5, 0.4369], ["C", 0.6667, 0.8333, 0.4369], ["C", 0.5, 1.0, 0.4369], ["C", 0.6667, 0.3333, 0.4369], ["C", 0.8333, 0.6667, 0.4369], ["C", 0.8333, 0.1667, 0.4369], ["Si", 1.0, 0.5, 0.3938], ["Si", 0.1667, 0.8333, 0.3938], ["Si", 0.0, 0.0, 0.3938], ["Si", 0.1667, 0.3333, 0.3938], ["Si", 0.3333, 0.6667, 0.3938], ["Si", 0.3333, 0.1667, 0.3938], ["Si", 0.5, 0.5, 0.3938], ["Si", 0.6667, 0.8333, 0.3938], ["Si", 0.5, 1.0, 0.3938], ["Si", 0.6667, 0.3333, 0.3938], ["Si", 0.8333, 0.6667, 0.3938], ["Si", 0.8333, 0.1667, 0.3938], ["C", 0.1667, 0.6667, 0.3795], ["C", 0.3333, 0.0, 0.3795], ["C", 0.1667, 0.1667, 0.3795], ["C", 0.3333, 0.5, 0.3795], ["C", 0.5, 0.8333, 0.3795], ["C", 0.5, 0.3333, 0.3795], ["C", 0.6667, 0.6667, 0.3795], ["C", 0.8333, 0.0, 0.3795], ["C", 0.6667, 0.1667, 0.3795], ["C", 0.8333, 0.5, 0.3795], ["C", 0.0, 0.8333, 0.3795], ["C", 0.0, 0.3333, 0.3795], ["H", 0.1667, 0.6667, 0.3552], ["H", 0.3333, 0.0, 0.3552], ["H", 0.1667, 0.1667, 0.3552], ["H", 0.3333, 0.5, 0.3552], ["H", 0.5, 0.8333, 0.3552], ["H", 0.5, 0.3333, 0.3552], ["H", 0.6667, 0.6667, 0.3552], ["H", 0.8333, 0.0, 0.3552], ["H", 0.6667, 0.1667, 0.3552], ["H", 0.8333, 0.5, 0.3552], ["H", 0.0, 0.8333, 0.3552], ["H", 0.0, 0.3333, 0.3552], ["Si", 0.0009, 0.5028, 0.9982], ["Si", 0.1676, 0.8363, 0.0], ["Si", 0.0031, 0.0035, 0.0006], ["Si", 0.177, 0.3394, 0.9996], ["Si", 0.3337, 0.6691, 0.0007], ["Si", 0.3371, 0.1691, 0.0008], ["Si", 0.5053, 0.5005, 0.0003], ["Si", 0.6656, 0.8322, 0.9989], ["Si", 0.5019, 0.0045, 0.9995], ["Si", 0.6687, 0.3338, 0.9999], ["Si", 0.8348, 0.6712, 0.9986], ["Si", 0.8308, 0.1647, 0.9995], ["C", 0.1657, 0.667, 0.0141], ["C", 0.3352, 0.0018, 0.0144], ["C", 0.1699, 0.1694, 0.0139], ["C", 0.3389, 0.5045, 0.0147], ["C", 0.5019, 0.8367, 0.0136], ["C", 0.5032, 0.3338, 0.0149], ["C", 0.6692, 0.6695, 0.0141], ["C", 0.8331, 0.9996, 0.0138], ["C", 0.6683, 0.1686, 0.0146], ["C", 0.8348, 0.5029, 0.0128], ["C", 0.0007, 0.8357, 0.0142], ["C", 0.0025, 0.3346, 0.0123], ["Si", 0.166, 0.6662, 0.057], ["Si", 0.3339, 0.0003, 0.0572], ["Si", 0.1672, 0.167, 0.0572], ["Si", 0.3342, 0.5008, 0.0573], ["Si", 0.5007, 0.834, 0.0569], ["Si", 0.5007, 0.3333, 0.0574], ["Si", 0.6674, 0.6677, 0.057], ["Si", 0.8328, 0.9995, 0.057], ["Si", 0.6668, 0.167, 0.0572], ["Si", 0.8337, 0.5007, 0.0566], ["Si", 0.9998, 0.8335, 0.0571], ["Si", 0.0004, 0.3338, 0.0563], ["C", 0.1667, 0.5, 0.0714], ["C", 0.3333, 0.8333, 0.0714], ["C", 0.1667, 1.0, 0.0714], ["C", 0.3333, 0.3333, 0.0714], ["C", 0.5, 0.6667, 0.0714], ["C", 0.5, 0.1667, 0.0714], ["C", 0.6667, 0.5, 0.0714], ["C", 0.8333, 0.8333, 0.0714], ["C", 0.6667, 1.0, 0.0714], ["C", 0.8333, 0.3333, 0.0714], ["C", 0.0, 0.6667, 0.0714], ["C", 0.0, 0.1667, 0.0714], ["Si", 0.1667, 0.5, 0.1144], ["Si", 0.3333, 0.8333, 0.1144], ["Si", 0.1667, 1.0, 0.1144], ["Si", 0.3333, 0.3333, 0.1144], ["Si", 0.5, 0.6667, 0.1144], ["Si", 0.5, 0.1667, 0.1144], ["Si", 0.6667, 0.5, 0.1144], ["Si", 0.8333, 0.8333, 0.1144], ["Si", 0.6667, 1.0, 0.1144], ["Si", 0.8333, 0.3333, 0.1144], ["Si", 0.0, 0.6667, 0.1144], ["Si", 0.0, 0.1667, 0.1144], ["C", 0.1667, 0.6667, 0.1288], ["C", 0.3333, 0.0, 0.1288], ["C", 0.1667, 0.1667, 0.1288], ["C", 0.3333, 0.5, 0.1288], ["C", 0.5, 0.8333, 0.1288], ["C", 0.5, 0.3333, 0.1288], ["C", 0.6667, 0.6667, 0.1288], ["C", 0.8333, 0.0, 0.1288], ["C", 0.6667, 0.1667, 0.1288], ["C", 0.8333, 0.5, 0.1288], ["C", 0.0, 0.8333, 0.1288], ["C", 0.0, 0.3333, 0.1288], ["Si", 0.1667, 0.6667, 0.1717], ["Si", 0.3333, 0.0, 0.1717], ["Si", 0.1667, 0.1667, 0.1717], ["Si", 0.3333, 0.5, 0.1717], ["Si", 0.5, 0.8333, 0.1717], ["Si", 0.5, 0.3333, 0.1717], ["Si", 0.6667, 0.6667, 0.1717], ["Si", 0.8333, 0.0, 0.1717], ["Si", 0.6667, 0.1667, 0.1717], ["Si", 0.8333, 0.5, 0.1717], ["Si", 0.0, 0.8333, 0.1717], ["Si", 0.0, 0.3333, 0.1717], ["C", 1.0, 0.5, 0.1858], ["C", 0.1667, 0.8333, 0.1858], ["C", 0.0, 0.0, 0.1858], ["C", 0.1667, 0.3333, 0.1858], ["C", 0.3333, 0.6667, 0.1858], ["C", 0.3333, 0.1667, 0.1858], ["C", 0.5, 0.5, 0.1858], ["C", 0.6667, 0.8333, 0.1858], ["C", 0.5, 1.0, 0.1858], ["C", 0.6667, 0.3333, 0.1858], ["C", 0.8333, 0.6667, 0.1858], ["C", 0.8333, 0.1667, 0.1858], ["Si", 1.0, 0.5, 0.2289], ["Si", 0.1667, 0.8333, 0.2289], ["Si", 0.0, 0.0, 0.2289], ["Si", 0.1667, 0.3333, 0.2289], ["Si", 0.3333, 0.6667, 0.2289], ["Si", 0.3333, 0.1667, 0.2289], ["Si", 0.5, 0.5, 0.2289], ["Si", 0.6667, 0.8333, 0.2289], ["Si", 0.5, 1.0, 0.2289], ["Si", 0.6667, 0.3333, 0.2289], ["Si", 0.8333, 0.6667, 0.2289], ["Si", 0.8333, 0.1667, 0.2289], ["C", 0.1667, 0.6667, 0.2432], ["C", 0.3333, 0.0, 0.2432], ["C", 0.1667, 0.1667, 0.2432], ["C", 0.3333, 0.5, 0.2432], ["C", 0.5, 0.8333, 0.2432], ["C", 0.5, 0.3333, 0.2432], ["C", 0.6667, 0.6667, 0.2432], ["C", 0.8333, 0.0, 0.2432], ["C", 0.6667, 0.1667, 0.2432], ["C", 0.8333, 0.5, 0.2432], ["C", 0.0, 0.8333, 0.2432], ["C", 0.0, 0.3333, 0.2432], ["H", 0.1667, 0.6667, 0.2675], ["H", 0.3333, 0.0, 0.2675], ["H", 0.1667, 0.1667, 0.2675], ["H", 0.3333, 0.5, 0.2675], ["H", 0.5, 0.8333, 0.2675], ["H", 0.5, 0.3333, 0.2675], ["H", 0.6667, 0.6667, 0.2675], ["H", 0.8333, 0.0, 0.2675], ["H", 0.6667, 0.1667, 0.2675], ["H", 0.8333, 0.5, 0.2675], ["H", 0.0, 0.8333, 0.2675], ["H", 0.0, 0.3333, 0.2675], ["O", 0.9955, 0.5975, 0.7265], ["O", 0.685, 0.0161, 0.715], ["N", 0.4712, 0.8346, 0.904], ["Y", 0.2198, 0.7386, 0.93], ["Y", 0.2074, 0.7115, 0.6941], ["Ta", 0.3828, 0.0553, 0.7482], ["O", 0.8188, 0.3226, 0.7118], ["O", 0.875, 0.3382, 0.9], ["O", 0.1927, 0.8374, 0.7979], ["O", 0.301, 0.2625, 0.8567], ["O", 0.0271, 0.3544, 0.7629], ["N", 0.823, 0.2983, 0.8289], ["O", 0.3429, 0.0156, 0.9107], ["O", 0.6542, 0.8486, 0.8097], ["N", 0.9961, 0.2138, 0.8555], ["O", 0.0232, 0.6701, 0.9046], ["Y", 0.8282, 0.5241, 0.6888], ["Ta", 0.2187, 0.7041, 0.8194], ["O", 0.9954, 0.5002, 0.9598], ["O", 0.3325, 0.6737, 0.9635], ["O", 0.1974, 0.8988, 0.8629], ["Ta", 0.8516, 0.8956, 0.8011], ["N", 0.8349, 0.6862, 0.9589], ["Ta", 0.8928, 0.4087, 0.7517], ["O", 0.6654, 0.3263, 0.962], ["Ta", 0.4322, 0.9783, 0.8767], ["Y", 0.4514, 0.3034, 0.6965], ["O", 0.9536, 0.0263, 0.7201], ["Ta", 0.505, 0.6795, 0.6833], ["O", 0.4835, 0.5627, 0.8857], ["Y", 0.5612, 0.809, 0.7542], ["O", 0.3252, 0.1786, 0.6596], ["O", 0.6332, 0.0203, 0.8537], ["O", 0.1976, 0.3516, 0.9627], ["Y", 0.0962, 0.1672, 0.7535], ["O", 0.4462, 0.5509, 0.8295], ["Y", 0.815, 0.4995, 0.9248], ["O", 0.3741, 0.799, 0.8468], ["O", 0.878, 0.811, 0.8995], ["Y", 0.5312, 0.3977, 0.8636], ["O", 0.2292, 0.8836, 0.733], ["O", 0.6617, 0.3226, 0.6617], ["Ta", 0.9874, 0.7652, 0.8691], ["O", 0.3958, 0.1364, 0.7884], ["Y", 0.6503, 0.5095, 0.7683], ["Ta", 0.3273, 0.5004, 0.7963], ["Ta", 0.8154, 0.9607, 0.6891], ["N", 0.6521, 0.8282, 0.6586], ["O", 0.8988, 0.1032, 0.7913], ["Ta", 0.8089, 0.1647, 0.8771], ["O", 0.5092, 0.1435, 0.7144], ["O", 0.355, 0.1773, 0.9632], ["O", 0.517, 0.0212, 0.6603], ["O", 0.5028, 0.9822, 0.7658], ["Y", 0.2368, 0.4201, 0.8667], ["O", 0.0338, 0.6353, 0.8417], ["N", 0.904, 0.5519, 0.7845], ["O", 0.2033, 0.2932, 0.7969], ["O", 0.3286, 0.6813, 0.7856], ["Y", 0.024, 0.777, 0.7618], ["O", 0.9988, 0.003, 0.9624], ["O", 0.0118, 0.5232, 0.6619], ["N", 0.8187, 0.1375, 0.6632], ["Y", 0.0125, 0.3204, 0.9373], ["Ta", 0.8376, 0.4848, 0.8258], ["O", 0.6792, 0.7776, 0.7126], ["O", 0.1678, 0.8392, 0.9637], ["O", 0.4925, 0.5037, 0.6625], ["Ta", 0.6737, 0.1464, 0.6886], ["O", 0.0665, 0.9923, 0.7831], ["O", 0.8205, 0.1551, 0.9624], ["N", 0.6661, 0.8336, 0.9577], ["Ta", 0.625, 0.966, 0.932], ["Ta", 0.4908, 0.1765, 0.9364], ["O", 0.5704, 0.3442, 0.9096], ["O", 0.1751, 0.8334, 0.6605], ["O", 0.1997, 0.4904, 0.9095], ["N", 0.3441, 0.6655, 0.6604], ["O", 0.9654, 0.986, 0.6599], ["Y", 0.4121, 0.5643, 0.9335], ["O", 0.5152, 0.4967, 0.964], ["O", 0.794, 0.5571, 0.8655], ["O", 0.461, 0.1258, 0.8477], ["Y", 0.2277, 0.0715, 0.8258], ["O", 0.3045, 0.1899, 0.7351], ["N", 0.1551, 0.4869, 0.8229], ["Y", 0.5942, 0.1318, 0.8063], ["O", 0.7091, 0.2857, 0.7679], ["O", 0.6075, 0.1217, 0.9031], ["Ta", 0.9905, 0.2793, 0.8163], ["N", 0.5143, 0.0228, 0.9601], ["O", 0.6481, 0.467, 0.7209], ["Ta", 0.85, 0.8506, 0.9398], ["O", 0.6373, 0.4174, 0.817], ["N", 0.7969, 0.7522, 0.7712], ["O", 0.4599, 0.5427, 0.764], ["O", 0.8226, 0.6728, 0.6588], ["N", 0.8074, 0.0348, 0.9068], ["Y", 0.5747, 0.7755, 0.8579], ["N", 0.9256, 0.8492, 0.8371], ["O", 0.4031, 0.709, 0.7175]]}, "structure_after_r2scan": {"lattice_angstrom": [[9.228, 5.328, 0.0], [-9.228, 5.328, 0.0], [0.0, 0.0, 44.009]], "sites_fractional": [["Si", 0.0027, 0.5068, 0.6251], ["Si", 0.1667, 0.8341, 0.6243], ["Si", 0.9907, 0.9932, 0.6233], ["Si", 0.1646, 0.3317, 0.6155], ["Si", 0.3311, 0.6682, 0.622], ["Si", 0.3306, 0.1656, 0.6238], ["Si", 0.4993, 0.4986, 0.6233], ["Si", 0.6611, 0.8323, 0.6204], ["Si", 0.4993, 0.0014, 0.6232], ["Si", 0.6653, 0.3304, 0.6235], ["Si", 0.8305, 0.6686, 0.6231], ["Si", 0.83, 0.1587, 0.6242], ["C", 0.1651, 0.6671, 0.6083], ["C", 0.3325, 0.0011, 0.6091], ["C", 0.1614, 0.1625, 0.6091], ["C", 0.3328, 0.4986, 0.6084], ["C", 0.496, 0.8346, 0.6074], ["C", 0.4993, 0.3328, 0.6095], ["C", 0.6623, 0.6643, 0.6079], ["C", 0.8306, 0.998, 0.6073], ["C", 0.6678, 0.1667, 0.6088], ["C", 0.8321, 0.4991, 0.6097], ["C", 0.9995, 0.8332, 0.6089], ["C", 0.9971, 0.3332, 0.6107], ["Si", 0.1661, 0.6673, 0.5659], ["Si", 0.3335, 0.9999, 0.5662], ["Si", 0.1655, 0.1649, 0.5651], ["Si", 0.334, 0.5002, 0.5648], ["Si", 0.4988, 0.8342, 0.5653], ["Si", 0.5007, 0.3335, 0.566], ["Si", 0.666, 0.6657, 0.5655], ["Si", 0.8324, 0.9994, 0.5652], ["Si", 0.6668, 0.1663, 0.5659], ["Si", 0.8334, 0.5001, 0.5664], ["Si", 0.9998, 0.8331, 0.5661], ["Si", 0.9986, 0.3334, 0.5655], ["C", 0.1667, 0.5, 0.5513], ["C", 0.3333, 0.8333, 0.5513], ["C", 0.1667, 1.0, 0.5513], ["C", 0.3333, 0.3333, 0.5513], ["C", 0.5, 0.6667, 0.5513], ["C", 0.5, 0.1667, 0.5513], ["C", 0.6667, 0.5, 0.5513], ["C", 0.8333, 0.8333, 0.5513], ["C", 0.6667, 1.0, 0.5513], ["C", 0.8333, 0.3333, 0.5513], ["C", 0.0, 0.6667, 0.5513], ["C", 0.0, 0.1667, 0.5513], ["Si", 0.1667, 0.5, 0.5083], ["Si", 0.3333, 0.8333, 0.5083], ["Si", 0.1667, 1.0, 0.5083], ["Si", 0.3333, 0.3333, 0.5083], ["Si", 0.5, 0.6667, 0.5083], ["Si", 0.5, 0.1667, 0.5083], ["Si", 0.6667, 0.5, 0.5083], ["Si", 0.8333, 0.8333, 0.5083], ["Si", 0.6667, 1.0, 0.5083], ["Si", 0.8333, 0.3333, 0.5083], ["Si", 0.0, 0.6667, 0.5083], ["Si", 0.0, 0.1667, 0.5083], ["C", 0.1667, 0.6667, 0.4939], ["C", 0.3333, 0.0, 0.4939], ["C", 0.1667, 0.1667, 0.4939], ["C", 0.3333, 0.5, 0.4939], ["C", 0.5, 0.8333, 0.4939], ["C", 0.5, 0.3333, 0.4939], ["C", 0.6667, 0.6667, 0.4939], ["C", 0.8333, 0.0, 0.4939], ["C", 0.6667, 0.1667, 0.4939], ["C", 0.8333, 0.5, 0.4939], ["C", 0.0, 0.8333, 0.4939], ["C", 0.0, 0.3333, 0.4939], ["Si", 0.1667, 0.6667, 0.451], ["Si", 0.3333, 0.0, 0.451], ["Si", 0.1667, 0.1667, 0.451], ["Si", 0.3333, 0.5, 0.451], ["Si", 0.5, 0.8333, 0.451], ["Si", 0.5, 0.3333, 0.451], ["Si", 0.6667, 0.6667, 0.451], ["Si", 0.8333, 0.0, 0.451], ["Si", 0.6667, 0.1667, 0.451], ["Si", 0.8333, 0.5, 0.451], ["Si", 0.0, 0.8333, 0.451], ["Si", 0.0, 0.3333, 0.451], ["C", 1.0, 0.5, 0.4369], ["C", 0.1667, 0.8333, 0.4369], ["C", 0.0, 0.0, 0.4369], ["C", 0.1667, 0.3333, 0.4369], ["C", 0.3333, 0.6667, 0.4369], ["C", 0.3333, 0.1667, 0.4369], ["C", 0.5, 0.5, 0.4369], ["C", 0.6667, 0.8333, 0.4369], ["C", 0.5, 1.0, 0.4369], ["C", 0.6667, 0.3333, 0.4369], ["C", 0.8333, 0.6667, 0.4369], ["C", 0.8333, 0.1667, 0.4369], ["Si", 1.0, 0.5, 0.3938], ["Si", 0.1667, 0.8333, 0.3938], ["Si", 0.0, 0.0, 0.3938], ["Si", 0.1667, 0.3333, 0.3938], ["Si", 0.3333, 0.6667, 0.3938], ["Si", 0.3333, 0.1667, 0.3938], ["Si", 0.5, 0.5, 0.3938], ["Si", 0.6667, 0.8333, 0.3938], ["Si", 0.5, 1.0, 0.3938], ["Si", 0.6667, 0.3333, 0.3938], ["Si", 0.8333, 0.6667, 0.3938], ["Si", 0.8333, 0.1667, 0.3938], ["C", 0.1667, 0.6667, 0.3795], ["C", 0.3333, 0.0, 0.3795], ["C", 0.1667, 0.1667, 0.3795], ["C", 0.3333, 0.5, 0.3795], ["C", 0.5, 0.8333, 0.3795], ["C", 0.5, 0.3333, 0.3795], ["C", 0.6667, 0.6667, 0.3795], ["C", 0.8333, 0.0, 0.3795], ["C", 0.6667, 0.1667, 0.3795], ["C", 0.8333, 0.5, 0.3795], ["C", 0.0, 0.8333, 0.3795], ["C", 0.0, 0.3333, 0.3795], ["H", 0.1667, 0.6667, 0.3552], ["H", 0.3333, 0.0, 0.3552], ["H", 0.1667, 0.1667, 0.3552], ["H", 0.3333, 0.5, 0.3552], ["H", 0.5, 0.8333, 0.3552], ["H", 0.5, 0.3333, 0.3552], ["H", 0.6667, 0.6667, 0.3552], ["H", 0.8333, 0.0, 0.3552], ["H", 0.6667, 0.1667, 0.3552], ["H", 0.8333, 0.5, 0.3552], ["H", 0.0, 0.8333, 0.3552], ["H", 0.0, 0.3333, 0.3552], ["Si", 0.0005, 0.501, 0.9981], ["Si", 0.1673, 0.834, 0.0001], ["Si", 0.003, 0.0007, 0.0008], ["Si", 0.1751, 0.3362, 0.0], ["Si", 0.3326, 0.6676, 0.0004], ["Si", 0.3359, 0.1666, 0.0007], ["Si", 0.5026, 0.4997, 0.9999], ["Si", 0.6675, 0.8313, 0.0002], ["Si", 0.5028, 0.0025, 0.9998], ["Si", 0.6668, 0.3314, 0.9999], ["Si", 0.834, 0.6674, 0.9995], ["Si", 0.8318, 0.1649, 0.0005], ["C", 0.1652, 0.6656, 0.014], ["C", 0.3352, 0.0, 0.0143], ["C", 0.1694, 0.1667, 0.0141], ["C", 0.3371, 0.503, 0.0147], ["C", 0.5017, 0.8346, 0.0136], ["C", 0.5016, 0.3329, 0.0144], ["C", 0.6683, 0.6667, 0.0144], ["C", 0.8344, 0.9995, 0.0143], ["C", 0.668, 0.1674, 0.0149], ["C", 0.834, 0.4997, 0.0129], ["C", 0.0008, 0.8335, 0.0144], ["C", 0.0022, 0.3339, 0.0128], ["Si", 0.1658, 0.6658, 0.0569], ["Si", 0.3338, 0.9999, 0.0571], ["Si", 0.1672, 0.1664, 0.0572], ["Si", 0.334, 0.5007, 0.0572], ["Si", 0.5004, 0.8336, 0.057], ["Si", 0.5003, 0.3332, 0.0572], ["Si", 0.6669, 0.6668, 0.0571], ["Si", 0.8332, 0.9995, 0.0572], ["Si", 0.6666, 0.1668, 0.0574], ["Si", 0.8335, 0.4999, 0.0566], ["Si", 0.9998, 0.8331, 0.0571], ["Si", 0.0004, 0.3339, 0.0565], ["C", 0.1667, 0.5, 0.0714], ["C", 0.3333, 0.8333, 0.0714], ["C", 0.1667, 1.0, 0.0714], ["C", 0.3333, 0.3333, 0.0714], ["C", 0.5, 0.6667, 0.0714], ["C", 0.5, 0.1667, 0.0714], ["C", 0.6667, 0.5, 0.0714], ["C", 0.8333, 0.8333, 0.0714], ["C", 0.6667, 1.0, 0.0714], ["C", 0.8333, 0.3333, 0.0714], ["C", 0.0, 0.6667, 0.0714], ["C", 0.0, 0.1667, 0.0714], ["Si", 0.1667, 0.5, 0.1144], ["Si", 0.3333, 0.8333, 0.1144], ["Si", 0.1667, 1.0, 0.1144], ["Si", 0.3333, 0.3333, 0.1144], ["Si", 0.5, 0.6667, 0.1144], ["Si", 0.5, 0.1667, 0.1144], ["Si", 0.6667, 0.5, 0.1144], ["Si", 0.8333, 0.8333, 0.1144], ["Si", 0.6667, 1.0, 0.1144], ["Si", 0.8333, 0.3333, 0.1144], ["Si", 0.0, 0.6667, 0.1144], ["Si", 0.0, 0.1667, 0.1144], ["C", 0.1667, 0.6667, 0.1288], ["C", 0.3333, 0.0, 0.1288], ["C", 0.1667, 0.1667, 0.1288], ["C", 0.3333, 0.5, 0.1288], ["C", 0.5, 0.8333, 0.1288], ["C", 0.5, 0.3333, 0.1288], ["C", 0.6667, 0.6667, 0.1288], ["C", 0.8333, 0.0, 0.1288], ["C", 0.6667, 0.1667, 0.1288], ["C", 0.8333, 0.5, 0.1288], ["C", 0.0, 0.8333, 0.1288], ["C", 0.0, 0.3333, 0.1288], ["Si", 0.1667, 0.6667, 0.1717], ["Si", 0.3333, 0.0, 0.1717], ["Si", 0.1667, 0.1667, 0.1717], ["Si", 0.3333, 0.5, 0.1717], ["Si", 0.5, 0.8333, 0.1717], ["Si", 0.5, 0.3333, 0.1717], ["Si", 0.6667, 0.6667, 0.1717], ["Si", 0.8333, 0.0, 0.1717], ["Si", 0.6667, 0.1667, 0.1717], ["Si", 0.8333, 0.5, 0.1717], ["Si", 0.0, 0.8333, 0.1717], ["Si", 0.0, 0.3333, 0.1717], ["C", 1.0, 0.5, 0.1858], ["C", 0.1667, 0.8333, 0.1858], ["C", 0.0, 0.0, 0.1858], ["C", 0.1667, 0.3333, 0.1858], ["C", 0.3333, 0.6667, 0.1858], ["C", 0.3333, 0.1667, 0.1858], ["C", 0.5, 0.5, 0.1858], ["C", 0.6667, 0.8333, 0.1858], ["C", 0.5, 1.0, 0.1858], ["C", 0.6667, 0.3333, 0.1858], ["C", 0.8333, 0.6667, 0.1858], ["C", 0.8333, 0.1667, 0.1858], ["Si", 1.0, 0.5, 0.2289], ["Si", 0.1667, 0.8333, 0.2289], ["Si", 0.0, 0.0, 0.2289], ["Si", 0.1667, 0.3333, 0.2289], ["Si", 0.3333, 0.6667, 0.2289], ["Si", 0.3333, 0.1667, 0.2289], ["Si", 0.5, 0.5, 0.2289], ["Si", 0.6667, 0.8333, 0.2289], ["Si", 0.5, 1.0, 0.2289], ["Si", 0.6667, 0.3333, 0.2289], ["Si", 0.8333, 0.6667, 0.2289], ["Si", 0.8333, 0.1667, 0.2289], ["C", 0.1667, 0.6667, 0.2432], ["C", 0.3333, 0.0, 0.2432], ["C", 0.1667, 0.1667, 0.2432], ["C", 0.3333, 0.5, 0.2432], ["C", 0.5, 0.8333, 0.2432], ["C", 0.5, 0.3333, 0.2432], ["C", 0.6667, 0.6667, 0.2432], ["C", 0.8333, 0.0, 0.2432], ["C", 0.6667, 0.1667, 0.2432], ["C", 0.8333, 0.5, 0.2432], ["C", 0.0, 0.8333, 0.2432], ["C", 0.0, 0.3333, 0.2432], ["H", 0.1667, 0.6667, 0.2675], ["H", 0.3333, 0.0, 0.2675], ["H", 0.1667, 0.1667, 0.2675], ["H", 0.3333, 0.5, 0.2675], ["H", 0.5, 0.8333, 0.2675], ["H", 0.5, 0.3333, 0.2675], ["H", 0.6667, 0.6667, 0.2675], ["H", 0.8333, 0.0, 0.2675], ["H", 0.6667, 0.1667, 0.2675], ["H", 0.8333, 0.5, 0.2675], ["H", 0.0, 0.8333, 0.2675], ["H", 0.0, 0.3333, 0.2675], ["O", 0.9946, 0.5951, 0.7267], ["O", 0.6834, 0.0125, 0.7141], ["N", 0.5048, 0.8359, 0.9054], ["Y", 0.2114, 0.7344, 0.9291], ["Y", 0.2053, 0.7086, 0.6938], ["Ta", 0.3841, 0.0522, 0.7477], ["O", 0.818, 0.3193, 0.7118], ["O", 0.8874, 0.3469, 0.8999], ["O", 0.1967, 0.8416, 0.7991], ["O", 0.3141, 0.2666, 0.8568], ["O", 0.041, 0.3569, 0.7617], ["N", 0.8244, 0.2878, 0.8313], ["O", 0.3514, 0.9977, 0.9082], ["O", 0.6461, 0.8721, 0.8037], ["N", 0.0102, 0.2142, 0.8564], ["O", 0.0111, 0.6893, 0.9047], ["Y", 0.8267, 0.521, 0.6892], ["Ta", 0.2133, 0.7023, 0.8206], ["O", 0.9951, 0.4977, 0.9597], ["O", 0.3296, 0.6741, 0.9633], ["O", 0.1186, 0.9211, 0.8599], ["Ta", 0.8361, 0.8851, 0.8007], ["N", 0.8326, 0.6775, 0.9599], ["Ta", 0.8994, 0.4038, 0.7515], ["O", 0.6603, 0.3212, 0.9619], ["Ta", 0.4683, 0.9738, 0.8781], ["Y", 0.4467, 0.2994, 0.6967], ["O", 0.9502, 0.0219, 0.7214], ["Ta", 0.5037, 0.6773, 0.6824], ["O", 0.4914, 0.558, 0.8849], ["Y", 0.5644, 0.8053, 0.7526], ["O", 0.3227, 0.1775, 0.6598], ["O", 0.655, 0.0119, 0.8557], ["O", 0.1911, 0.3412, 0.9635], ["Y", 0.0928, 0.1604, 0.7553], ["O", 0.4464, 0.5561, 0.8287], ["Y", 0.8107, 0.4909, 0.9242], ["O", 0.3552, 0.791, 0.8512], ["O", 0.8201, 0.7797, 0.8991], ["Y", 0.5397, 0.3967, 0.8642], ["O", 0.224, 0.8809, 0.7337], ["O", 0.6616, 0.3206, 0.6619], ["Ta", 0.9493, 0.7556, 0.8685], ["O", 0.4123, 0.1374, 0.7873], ["Y", 0.6456, 0.5035, 0.7687], ["Ta", 0.325, 0.5037, 0.7957], ["Ta", 0.8169, 0.959, 0.6891], ["N", 0.652, 0.8285, 0.6587], ["O", 0.901, 0.1049, 0.7921], ["Ta", 0.8287, 0.1732, 0.8776], ["O", 0.5088, 0.1427, 0.7139], ["O", 0.3522, 0.1677, 0.9628], ["O", 0.5162, 0.0185, 0.6603], ["O", 0.5, 0.9724, 0.7627], ["Y", 0.2497, 0.4261, 0.8669], ["O", 0.0246, 0.6476, 0.8412], ["N", 0.91, 0.5457, 0.7849], ["O", 0.2058, 0.2933, 0.7986], ["O", 0.3261, 0.6835, 0.7869], ["Y", 0.0225, 0.7729, 0.7628], ["O", 0.9982, 0.9959, 0.9628], ["O", 0.0103, 0.5205, 0.6621], ["N", 0.8206, 0.137, 0.6633], ["Y", 0.0188, 0.3188, 0.9369], ["Ta", 0.836, 0.473, 0.826], ["O", 0.6797, 0.7743, 0.7119], ["O", 0.1679, 0.8353, 0.9636], ["O", 0.4914, 0.5016, 0.6623], ["Ta", 0.6744, 0.1458, 0.6881], ["O", 0.0533, 0.9812, 0.7882], ["O", 0.8221, 0.157, 0.9633], ["N", 0.6762, 0.835, 0.9594], ["Ta", 0.6522, 0.9798, 0.9342], ["Ta", 0.4882, 0.1659, 0.9366], ["O", 0.5657, 0.3316, 0.9097], ["O", 0.1733, 0.8317, 0.6607], ["O", 0.2112, 0.5015, 0.9096], ["N", 0.3424, 0.6623, 0.6601], ["O", 0.9654, 0.9844, 0.66], ["Y", 0.4332, 0.5926, 0.9317], ["O", 0.5083, 0.5005, 0.9635], ["O", 0.7882, 0.5267, 0.8673], ["O", 0.4574, 0.0911, 0.8458], ["Y", 0.2473, 0.0864, 0.825], ["O", 0.3013, 0.1862, 0.736], ["N", 0.1507, 0.4868, 0.8238], ["Y", 0.6029, 0.0986, 0.8046], ["O", 0.7261, 0.2704, 0.7698], ["O", 0.6245, 0.1257, 0.9044], ["Ta", 0.9962, 0.2771, 0.8174], ["N", 0.5198, 0.0211, 0.9602], ["O", 0.6455, 0.4596, 0.7217], ["Ta", 0.8488, 0.8396, 0.9405], ["O", 0.6411, 0.4153, 0.8168], ["N", 0.789, 0.746, 0.7704], ["O", 0.4578, 0.5403, 0.764], ["O", 0.8208, 0.6696, 0.6593], ["N", 0.8351, 0.0553, 0.9096], ["Y", 0.6082, 0.7681, 0.8577], ["N", 0.8207, 0.7877, 0.8387], ["O", 0.4012, 0.7038, 0.7168]]}, "definitions": "The barrier for holes is the channel's valence edge less the insulator's, and that for electrons is the insulator's conduction edge less the channel's. By our own rule, the glass's valence edge passes over one filled level for every 20 anions, which in oxides usually puts it 0.2 to 0.7 eV under the highest, and with nitrogen can put it further. Its conduction edge passes over up to as many empty levels that are spread over fewer than ten atoms.", "run_times": ["r²SCAN and HSE06 on the channel's crystal (8 atoms): 8 s on 16 vCPUs (Intel Xeon).", "melt, quench and vibrations of the glass with PET-MAD, 6 runs (96 atoms): 1,763 to 1,909 s each on 4 vCPUs (AMD EPYC).", "r²SCAN relaxation of the glass in the DFT code, 6 runs (96 atoms): 224 to 986 s each on 16 vCPUs (Intel Xeon).", "levels of the glass in the DFT code, once with HSE06 and twice with dielectric-dependent PBE0, 6 runs (96 atoms): 315 to 488 s each on 16 vCPUs (Intel Xeon).", "melt and quench of the insulator on the channel with PET-MAD, 10 runs (269 atoms): 802 to 1,471 s each on 16 vCPUs (AMD EPYC, Intel Xeon).", "r²SCAN relaxation of the stack in the DFT code, 10 runs (365 atoms): 210 to 545 s each on 16 vCPUs (Intel Xeon)."]}